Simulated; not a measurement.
{"material": "amorphous SiO₂/largely crystalline HfO₂ with an oxide layer of 75% Zr and 25% B", "family": "dipole layers between amorphous silica and largely crystalline hafnia", "design": {"dopant": "B", "codopant": "Zr", "share": 75}, "added_cations_1e14_per_cm2": {"B": 1.81, "Zr": 5.44}, "method": "Learned potentials made this structure. NEP89 quenched the two films, and PET-MAD relaxed them, and then, with every mass set to 25 u, melted the middle of the stack at 5000 K, held it at 3200 K for 4.5 ps, cooled it to 1400 K in 9 ps and then to 100 K, and relaxed it. r²SCAN at 500 eV (PAW, Γ point, dipole correction) then relaxed it for up to 12 steps, towards 0.12 eV/Å. Atoms tagged 0 stayed where the potentials put them, and those tagged 2 moved as one body. The undoped stacks' and crystalline oxides' values were calculated beforehand in the DFT code, with the same PAW files. A threshold shift is the vacuum step of a blank, which is the same stack with a layer of HfO₂, less this stack's.", "check_against_measurements": "This method missed its check: for six elements, differences between mean shifts were 0.32 V off, where 0.25 was allowed and predicting no change gives 0.44. That supports a large change's direction, and not its size. The other quantities are unchecked. No measured shift was compared for B. No measured shift was compared for Zr.", "limits": "There is no silicon channel, gate metal or fixed charge, and the layer was put at the interface by hand. The potentials have no explicit long-range electrostatics. PET-MAD's energies favour large dipoles more than r²SCAN's do, so it probably exaggerates differences between layers. The slab's free faces can set its gap. The melt's height is fixed by an assumed volume for each oxide, which the added thickness mostly repeats.", "note": "This is one small glass. Its step scatters from glass to glass by 0.6 to 1.2 V, depending on the layer, so only the mean of many is a prediction. A state's shares are as the DFT code divides it among the atoms, and another division would give other shares.", "zero_of_the_shifts": "The blank only adds HfO₂ to HfO₂, which should shift nothing, yet its vacuum step lies 0.26 ± 0.05 V from that of the stack with no layer, for an unknown cause. So the zero of these shifts is unsure by about that much, and those from the blank were mostly more negative than the measured ones. This layer's mean shift is negative from the blank and positive from the stack with no layer, so the calculation doesn't show which way it moves a threshold.", "threshold_shift_of_all_cells_V": {"mean": -0.106, "standard_error": 0.074, "cells": 128, "mean_from_the_stack_with_no_layer": 0.158}, "r2SCAN": {"vacuum_step_hafnia_less_silica_eV": -1.368, "slab_gap_eV": 3.946, "highest_filled_state_shares": {"Si": 0.0, "O": 0.93, "Hf": 0.06, "B": 0.0, "Zr": 0.01}, "lowest_empty_state_shares": {"Si": 0.0, "O": 0.38, "Hf": 0.54, "B": 0.0, "Zr": 0.07}, "threshold_shift_V": -0.654, "largest_force_left_eV_per_angstrom": 0.098, "dopants": {"B": {"effective_coordination_number": 2.99, "oxygen_bond_angstrom": 1.376, "share_of_its_oxygens_on_Si": 0.0, "share_of_its_oxygens_on_Hf": 1.0}, "Zr": {"effective_coordination_number": 4.93, "oxygen_bond_angstrom": 2.063, "share_of_its_oxygens_on_Si": 0.24, "share_of_its_oxygens_on_Hf": 0.76}}, "Si_O_Si_bridges": 44, "oxygens_on_one_Si": 8, "O_O_bonds": 0}, "structure_from_the_learned_potentials": {"cell_angstrom": [10.5, 10.5, 29.0], "elements": "Si O Si O Si O Si Si O O O Si O Si O O O Si O O O O Si O Si O O O O Si O O O O O O Si Si Si Si Si O O O O O Si O O O O O O O O O Si O O O Si Si O O O Si O Si O O Si Si O O Hf Hf O O Hf O Hf O O O O Hf Hf O Hf O Hf O O Hf O O O O O Hf O Hf O O O O Hf O O O O Hf O O Hf O O Hf Hf O O Hf O Hf Hf O Hf O O O Hf O O O Hf O O O O O O Hf Hf O O B Zr O O Zr O O O Zr O O Zr B O O O O Zr O O Zr O", "tags": "01010000111111011111110110011001001011101000011110000010000101001101001012122112212112211222111221112121111122121111221112221212122122122212122211111111111111111111111", "positions_angstrom": [[3.743, 9.258, 7.238], [5.597, 3.085, 10.878], [0.996, 9.025, 6.397], [3.912, 1.095, 10.454], [5.669, 6.847, 7.404], [3.729, 0.395, 7.452], [1.188, 6.043, 6.077], [9.689, 3.949, 5.846], [10.085, 1.286, 13.357], [3.439, 8.543, 17.547], [8.191, 8.796, 13.152], [8.748, 1.618, 9.3], [1.455, 7.431, 10.244], [1.457, 4.107, 10.904], [6.398, 7.084, 8.829], [8.952, 10.143, 18.53], [7.526, 2.919, 15.756], [7.431, 7.525, 12.51], [0.46, 4.54, 9.723], [9.572, 1.116, 10.673], [5.833, 7.557, 12.906], [1.93, 5.357, 11.78], [3.985, 4.706, 6.199], [8.134, 6.217, 13.219], [2.726, 0.346, 11.218], [5.349, 4.508, 5.273], [6.988, 3.467, 7.107], [8.231, 3.055, 9.866], [3.477, 10.189, 12.493], [10.188, 5.199, 8.512], [9.614, 4.097, 7.473], [1.6, 1.266, 11.853], [8.946, 6.193, 8.796], [3.477, 3.138, 6.437], [0.629, 7.392, 12.795], [4.702, 2.614, 8.519], [4.326, 7.423, 13.516], [0.355, 0.719, 14.7], [4.268, 2.626, 10.074], [4.295, 1.884, 7.134], [7.141, 3.653, 10.93], [2.595, 9.152, 6.089], [4.532, 5.652, 7.449], [8.241, 4.316, 5.141], [0.747, 9.041, 8.007], [2.856, 3.433, 10.363], [1.799, 6.964, 11.784], [7.803, 7.556, 10.93], [1.514, 10.094, 14.303], [8.18, 1.117, 6.102], [0.695, 7.567, 5.73], [9.844, 1.242, 8.112], [0.072, 10.287, 5.909], [0.232, 5.026, 5.26], [1.822, 9.934, 10.273], [2.716, 5.594, 5.674], [6.854, 4.629, 5.955], [5.634, 1.477, 6.322], [7.288, 1.22, 8.513], [7.714, 3.512, 12.424], [9.772, 1.103, 6.46], [0.047, 1.715, 11.864], [5.046, 8.304, 6.902], [3.22, 8.6, 8.631], [7.032, 5.189, 10.461], [7.605, 6.49, 9.72], [6.85, 6.189, 6.465], [1.744, 8.694, 9.267], [0.929, 5.877, 7.688], [10.278, 2.436, 5.662], [3.106, 10.069, 14.046], [7.044, 1.832, 7.017], [6.478, 8.829, 16.088], [3.034, 3.042, 21.847], [4.723, 9.713, 16.597], [1.786, 6.534, 23.433], [5.889, 4.788, 23.857], [3.946, 3.18, 16.124], [3.452, 9.869, 19.492], [0.639, 4.784, 23.859], [1.786, 3.036, 23.433], [4.023, 7.898, 19.98], [8.284, 3.035, 21.847], [4.109, 6.193, 14.51], [7.63, 7.676, 18.74], [9.698, 8.284, 22.329], [7.036, 3.036, 23.434], [8.85, 5.848, 17.58], [0.066, 5.103, 16.903], [0.641, 8.284, 23.853], [4.448, 8.288, 22.329], [5.563, 10.038, 22.043], [1.067, 3.54, 17.848], [7.603, 4.41, 14.207], [9.479, 4.864, 15.068], [0.641, 1.286, 23.856], [8.283, 6.539, 21.846], [9.801, 1.644, 20.245], [8.82, 7.855, 15.557], [2.526, 7.016, 18.653], [3.082, 4.789, 23.805], [5.361, 1.68, 18.623], [0.312, 6.532, 22.043], [4.303, 1.064, 20.261], [3.104, 5.729, 17.298], [6.475, 8.258, 20.735], [7.372, 7.073, 16.795], [1.622, 9.001, 19.281], [0.314, 3.036, 22.043], [3.032, 10.035, 21.845], [9.648, 8.373, 20.272], [9.698, 4.784, 22.33], [9.892, 4.456, 20.129], [4.664, 4.936, 20.124], [8.112, 3.193, 19.668], [6.66, 0.606, 14.138], [8.333, 1.29, 23.805], [1.785, 10.034, 23.43], [0.049, 10.232, 19.583], [1.55, 1.253, 19.184], [8.92, 3.15, 17.746], [9.699, 1.287, 22.329], [5.89, 1.286, 23.858], [7.034, 6.537, 23.432], [1.066, 3.103, 19.886], [3.083, 8.286, 23.804], [5.944, 6.608, 19.737], [3.082, 1.288, 23.798], [7.028, 1.42, 19.779], [8.33, 4.787, 23.802], [4.448, 4.787, 22.33], [3.952, 8.725, 14.531], [8.334, 8.287, 23.805], [8.282, 10.038, 21.848], [9.202, 6.488, 19.529], [5.562, 3.037, 22.045], [3.033, 6.537, 21.846], [5.891, 8.289, 23.856], [3.785, 3.159, 18.751], [0.31, 10.035, 22.043], [0.558, 6.448, 18.554], [4.45, 1.286, 22.327], [7.036, 10.036, 23.434], [5.562, 6.538, 22.042], [9.647, 0.03, 15.493], [3.611, 4.278, 19.522], [2.441, 2.22, 17.068], [5.881, 1.008, 16.753], [5.636, 3.813, 14.244], [5.574, 1.997, 15.004], [6.632, 3.26, 17.988], [2.34, 4.739, 19.797], [1.146, 1.799, 15.608], [4.655, 5.178, 16.098], [5.541, 9.908, 18.662], [5.591, 6.394, 17.727], [7.934, 9.767, 14.858], [7.716, 3.095, 17.098], [3.564, 0.64, 17.748], [3.862, 0.599, 15.066], [0.855, 6.432, 15.715], [7.448, 5.165, 19.825], [9.999, 6.784, 14.334], [6.673, 5.675, 15.57], [0.356, 3.302, 11.796], [7.35, 9.711, 19.751], [3.261, 7.481, 12.298]]}, "structure_after_r2SCAN": {"cell_angstrom": [10.5, 10.5, 29.0], "elements": "Si O Si O Si O Si Si O O O Si O Si O O O Si O O O O Si O Si O O O O Si O O O O O O Si Si Si Si Si O O O O O Si O O O O O O O O O Si O O O Si Si O O O Si O Si O O Si Si O O Hf Hf O O Hf O Hf O O O O Hf Hf O Hf O Hf O O Hf O O O O O Hf O Hf O O O O Hf O O O O Hf O O Hf O O Hf Hf O O Hf O Hf Hf O Hf O O O Hf O O O Hf O O O O O O Hf Hf O O B Zr O O Zr O O O Zr O O Zr B O O O O Zr O O Zr O", "tags": "01010000111111011111110110011001001011101000011110000010000101001101001012122112212112211222111221112121111122121111221112221212122122122212122211111111111111111111111", "positions_angstrom": [[3.743, 9.258, 7.238], [5.575, 3.068, 10.862], [0.996, 9.025, 6.397], [3.876, 1.081, 10.411], [5.669, 6.847, 7.404], [3.729, 0.395, 7.452], [1.188, 6.043, 6.077], [9.689, 3.949, 5.846], [10.038, 1.226, 13.309], [3.316, 8.514, 17.472], [8.015, 8.824, 13.09], [8.74, 1.608, 9.292], [1.399, 7.387, 10.198], [1.425, 4.077, 10.905], [6.398, 7.084, 8.829], [8.813, 10.096, 18.454], [7.373, 2.92, 15.706], [7.328, 7.506, 12.47], [0.453, 4.499, 9.702], [9.547, 1.083, 10.653], [5.721, 7.474, 12.822], [1.844, 5.34, 11.788], [3.985, 4.706, 6.199], [8.036, 6.205, 13.18], [2.704, 0.331, 11.197], [5.349, 4.508, 5.273], [6.988, 3.467, 7.107], [8.229, 3.045, 9.852], [3.472, 10.19, 12.466], [10.188, 5.199, 8.512], [9.614, 4.097, 7.473], [1.583, 1.262, 11.825], [8.946, 6.193, 8.796], [3.477, 3.138, 6.437], [0.508, 7.373, 12.742], [4.702, 2.614, 8.519], [4.222, 7.364, 13.456], [0.299, 0.647, 14.644], [4.242, 2.617, 10.066], [4.295, 1.884, 7.134], [7.118, 3.631, 10.897], [2.595, 9.152, 6.089], [4.532, 5.652, 7.449], [8.241, 4.316, 5.141], [0.747, 9.041, 8.007], [2.841, 3.43, 10.377], [1.696, 6.942, 11.753], [7.771, 7.542, 10.91], [1.452, 10.024, 14.225], [8.18, 1.117, 6.102], [0.695, 7.567, 5.73], [9.844, 1.242, 8.112], [0.072, 10.287, 5.909], [0.232, 5.026, 5.26], [1.802, 9.879, 10.297], [2.716, 5.594, 5.674], [6.854, 4.629, 5.955], [5.634, 1.477, 6.322], [7.288, 1.22, 8.513], [7.683, 3.48, 12.39], [9.772, 1.103, 6.46], [0.021, 1.685, 11.837], [5.046, 8.304, 6.902], [3.22, 8.6, 8.631], [7.013, 5.167, 10.43], [7.597, 6.471, 9.708], [6.85, 6.189, 6.465], [1.736, 8.667, 9.261], [0.929, 5.877, 7.688], [10.278, 2.436, 5.662], [3.048, 10.016, 13.996], [7.044, 1.832, 7.017], [6.39, 8.82, 16.028], [2.898, 2.997, 21.755], [4.63, 9.676, 16.555], [1.649, 6.489, 23.342], [5.752, 4.744, 23.766], [3.87, 3.141, 16.093], [3.326, 9.832, 19.409], [0.503, 4.74, 23.768], [1.65, 2.991, 23.342], [3.9, 7.861, 19.9], [8.147, 2.991, 21.756], [3.978, 6.123, 14.426], [7.504, 7.65, 18.674], [9.561, 8.239, 22.238], [6.899, 2.992, 23.342], [8.709, 5.823, 17.503], [-0.105, 4.999, 16.847], [0.505, 8.24, 23.762], [4.312, 8.243, 22.237], [5.426, 9.993, 21.952], [0.964, 3.49, 17.791], [7.48, 4.398, 14.148], [9.347, 4.794, 15.015], [0.505, 1.242, 23.765], [8.146, 6.494, 21.755], [9.686, 1.603, 20.15], [8.72, 7.82, 15.471], [2.383, 6.984, 18.574], [2.946, 4.745, 23.714], [5.249, 1.654, 18.558], [0.175, 6.488, 21.952], [4.186, 1.02, 20.181], [3.011, 5.694, 17.244], [6.359, 8.211, 20.677], [7.261, 7.059, 16.717], [1.493, 8.963, 19.186], [0.177, 2.992, 21.951], [2.896, 9.991, 21.754], [9.535, 8.33, 20.181], [9.562, 4.74, 22.239], [9.773, 4.408, 20.045], [4.542, 4.905, 20.037], [7.997, 3.158, 19.601], [6.585, 0.608, 14.088], [8.196, 1.245, 23.713], [1.648, 9.99, 23.339], [-0.082, 10.188, 19.483], [1.438, 1.219, 19.094], [8.811, 3.165, 17.655], [9.562, 1.242, 22.238], [5.754, 1.242, 23.767], [6.898, 6.492, 23.341], [0.968, 3.06, 19.822], [2.947, 8.242, 23.712], [5.827, 6.571, 19.661], [2.946, 1.243, 23.707], [6.908, 1.383, 19.714], [8.193, 4.743, 23.71], [4.312, 4.743, 22.238], [3.876, 8.665, 14.479], [8.197, 8.242, 23.714], [8.146, 9.993, 21.756], [9.082, 6.454, 19.44], [5.426, 2.992, 21.953], [2.897, 6.492, 21.755], [5.755, 8.244, 23.764], [3.651, 3.118, 18.699], [0.173, 9.991, 21.952], [0.428, 6.383, 18.478], [4.314, 1.242, 22.236], [6.9, 9.992, 23.343], [5.426, 6.494, 21.95], [9.592, -0.038, 15.439], [3.483, 4.252, 19.445], [2.346, 2.186, 17.018], [5.786, 0.974, 16.708], [5.527, 3.763, 14.148], [5.474, 1.968, 14.949], [6.518, 3.235, 17.939], [2.219, 4.716, 19.73], [1.086, 1.731, 15.543], [4.544, 5.15, 16.041], [5.416, 9.863, 18.596], [5.493, 6.36, 17.648], [7.842, 9.755, 14.81], [7.591, 3.095, 17.038], [3.457, 0.605, 17.679], [3.781, 0.543, 15.027], [0.728, 6.331, 15.684], [7.333, 5.121, 19.747], [9.909, 6.714, 14.291], [6.54, 5.688, 15.472], [0.308, 3.275, 11.785], [7.212, 9.669, 19.682], [3.145, 7.49, 12.255]]}, "run_times": ["melt and quench of 2 cells with the learned potential PET-MAD, 64 runs (167 atoms): 2,121 to 6,222 s each on 4 vCPUs (AMD EPYC, Intel Xeon).", "r²SCAN relaxation, 128 runs (167 atoms): 126 to 1,137 s each on 16 vCPUs (AMD EPYC, Intel Xeon).", "HSE06 single point, 4 runs (167 atoms): 639 to 1,405 s each on 16 vCPUs (AMD EPYC, Intel Xeon)."]}